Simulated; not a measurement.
{"formula": "Na2CS3", "space_group": "C2/c", "property": "spin–orbit splittings at the band edges", "method": {"name": "r²SCAN with spin–orbit coupling", "program": "dft", "known_error": "In our tests on 11 semiconductors with no atom heavier than tellurium, r²SCAN's split-off energies were typically 5% under the measured ones (in Carrier and Wei, arXiv:cond-mat/0403409), while its gaps are usually too narrow, and its spin splittings have had only one test against measurement (Sakano et al., arXiv:1205.3005)."}, "notes": ["The bands, and so the gap, were made self-consistent with spin–orbit coupling, with no atom moved.", "The crystal has an inversion, which with time reversal keeps every level twofold, so no band's spins are split.", "Coordinates of k are in the reciprocal axes of the conventional cell.", "The remaining notes are on the crystal's structure and ground state.", "The gap in r²SCAN is typically 20 to 30% too narrow, by our tests."], "structure": {"cell": {"a": 10.006, "b": 6.329, "c": 8.511, "beta": 107.14}, "sites": [["Na", "8f", 0.1293, 0.2013, 0.108], ["C", "4e", 0, 0.5886, 0.25], ["S", "4e", 0, 0.8607, 0.25], ["S", "8f", 0.132, 0.4512, 0.3873]], "relaxed_in": "r²SCAN", "starting_structure": "a calculated one from the Materials Project"}, "values": {"r²SCAN_gap_without_the_coupling_eV": 1.47, "r²SCAN_gap_with_the_coupling_eV": 1.47, "valence_top_at": "near k = (0.18, 0.52, −0.17)", "conduction_bottom_at": "near k = (0.77, 0, −0.56)", "valence_spin_splitting_meV": 0, "valence_spin_splitting_coefficient_α_eV_Å": 0, "conduction_spin_splitting_meV": 0, "conduction_spin_splitting_coefficient_α_eV_Å": 0}, "ground_state": {"method": "r²SCAN", "program": "dft", "energy_above_hull_meV_per_atom": 98, "magnetic_order": "none"}, "notes_on_the_results": {"notes": ["Without the coupling, neither edge is a threefold level that lies clear of the other bands, so no split-off energy is given."]}, "run_times": {"this_property": ["r²SCAN+SOC single point with band energies (12 atoms, 42 k-points, with a search for the band edges over many further k-points): 11 s on 16 vCPUs (AMD EPYC)."]}}